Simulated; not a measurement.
{"series": "Core levels after adsorption of compounds of Hf on α-cristobalite SiO₂(101) with 4.9 F per nm²", "what_changes": "the ligands", "about": "These values are gathered from the members' own records, and the series may have further members that aren't given here. A pair of members is compared in the methods that have both. The methods disagree on it if two put it in opposite orders, each by more than any stated margin, and it's otherwise too close to tell if one is within that margin. Signs are counted likewise. A percentage is null where the mean size is within the margin. Agreement between methods doesn't show that they're right.", "quantities": [{"quantity": "Hf 4f7/2 binding energy from the clean face's vacuum level, in eV", "methods_and_checks": ["Plane-wave PAW DFT in VASP 6.6.1, as the difference of total energies with and without a core hole, corrected on a surface for the hole's periodic images. Each functional takes the same structure, which r²SCAN+rVV10 in our DFT code relaxed, mostly from a learned potential's proposal. Each element's binding energies are tied to one measured line, so the functionals' agreement on their size shows little, and it's their changes between members that test them. The runs have a frozen core, and on our test molecules r²SCAN's 2p shifts of Al, Si, P and S were on average 6 to 7% larger than all-electron PySCF's, by up to 0.6 eV, and some metals' were off by as large a share or more. A small shift whose initial- and final-state parts nearly cancel can be off by a larger one. A member with unlike atoms of an element gives the sort that its note names. Unless the quantity names an element, that atom can be of another element from one member to the next, as the one that binds comes first. Outside metals each face has its own zero, its vacuum level, so a change of binding energy between faces includes that of their potentials, and spectra wouldn't show it as it stands. Members can differ in their site and coverage, and their own records have the known errors."], "members": [{"member": "HfCl4", "note": "4f7/2 of Hf in HfCl4, bonded to 4 Cl, and to F of the surface; its sort is unchecked against measurements", "r²SCAN": 23.68, "HSE06": 23.68, "PBEsol": 23.24}, {"member": "Hf(NEtMe)4", "note": "4f7/2 of Hf in Hf(NEtMe)4, bonded to 4 N, and to F of the surface; its sort is unchecked against measurements", "r²SCAN": 21.32, "HSE06": 21.34, "PBEsol": 20.98}], "agreement": {"margin": 0.1, "all methods": {"on_each_member's_sign": {"agree": 2, "disagree": 0}, "on_each_pair's_order": {"agree": 1, "disagree": 0}}, "HSE06 against r²SCAN": {"on_each_member's_sign": {"agree": 2, "disagree": 0}, "on_each_pair's_order": {"agree": 1, "disagree": 0}, "mean_difference": 0.01, "mean_absolute_difference_as_percent_of_the_mean_size": 0.0, "mean_absolute_difference_in_changes_between_members_as_percent_of_their_mean_size": 0.8}, "PBEsol against r²SCAN": {"on_each_member's_sign": {"agree": 2, "disagree": 0}, "on_each_pair's_order": {"agree": 1, "disagree": 0}, "mean_difference": -0.39, "mean_absolute_difference_as_percent_of_the_mean_size": 1.7, "mean_absolute_difference_in_changes_between_members_as_percent_of_their_mean_size": 4.2}}}, {"quantity": "shift of the named atom's line from the free molecule's, in eV", "methods_and_checks": ["Plane-wave PAW DFT in VASP 6.6.1, as the difference of total energies with and without a core hole, corrected on a surface for the hole's periodic images. Each functional takes the same structure, which r²SCAN+rVV10 in our DFT code relaxed, mostly from a learned potential's proposal. Each element's binding energies are tied to one measured line, so the functionals' agreement on their size shows little, and it's their changes between members that test them. The runs have a frozen core, and on our test molecules r²SCAN's 2p shifts of Al, Si, P and S were on average 6 to 7% larger than all-electron PySCF's, by up to 0.6 eV, and some metals' were off by as large a share or more. A small shift whose initial- and final-state parts nearly cancel can be off by a larger one. A member with unlike atoms of an element gives the sort that its note names. Unless the quantity names an element, that atom can be of another element from one member to the next, as the one that binds comes first. Outside metals each face has its own zero, its vacuum level, so a change of binding energy between faces includes that of their potentials, and spectra wouldn't show it as it stands. Members can differ in their site and coverage, and their own records have the known errors."], "members": [{"member": "HfCl4", "note": "4f7/2 of Hf in HfCl4, bonded to 4 Cl, and to F of the surface; counted from free HfCl4's Hf bonded to 4 Cl; its sort is unchecked against measurements", "r²SCAN": -0.59, "HSE06": -0.58, "PBEsol": -0.64}, {"member": "Hf(NEtMe)4", "note": "4f7/2 of Hf in Hf(NEtMe)4, bonded to 4 N, and to F of the surface; counted from free Hf(NEtMe)4's Hf bonded to 4 N; its sort is unchecked against measurements", "r²SCAN": 1.18, "HSE06": 1.21, "PBEsol": 1.12}], "agreement": {"margin": 0.1, "all methods": {"on_each_member's_sign": {"agree": 2, "disagree": 0}, "on_each_pair's_order": {"agree": 1, "disagree": 0}}, "HSE06 against r²SCAN": {"on_each_member's_sign": {"agree": 2, "disagree": 0}, "on_each_pair's_order": {"agree": 1, "disagree": 0}, "mean_difference": 0.02, "mean_absolute_difference_as_percent_of_the_mean_size": 2.3, "mean_absolute_difference_in_changes_between_members_as_percent_of_their_mean_size": 1.1}, "PBEsol against r²SCAN": {"on_each_member's_sign": {"agree": 2, "disagree": 0}, "on_each_pair's_order": {"agree": 1, "disagree": 0}, "mean_difference": -0.055, "mean_absolute_difference_as_percent_of_the_mean_size": 6.2, "mean_absolute_difference_in_changes_between_members_as_percent_of_their_mean_size": 0.6}}}]}